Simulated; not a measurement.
{"formula": "Mn6RuPt", "space_group": "P4/mmm", "property": "magnetocrystalline anisotropy and orbital moments", "method": {"name": "r²SCAN with spin–orbit coupling, in the projected form, by second variation, summed by tetrahedra", "program": "dft", "known_error": "On 20 ferromagnetic metals in our tests, given their measured structures and orders, it had the measured easy direction for 16 and the anisotropy constant within a factor of two for 10, but another order can reverse its sign. r²SCAN has no unique form for spins that can tilt. On 60 random magnets with small cells, in the DFT code but with smearing, older PAW data and coarser k-meshes, the spin–orbit part in its multicollinear form, which we trust less, differed from the projected form's by a median of 21%, and had the other sign for 6. In the projected form, second variation came within 10% of self-consistent runs for 56 of the 58 of those that had both."}, "notes": ["The anisotropy field is 2K/M, the magnetic hardness is √(K/μ₀M²), and the bound on the energy product is for a coercivity as large as that field.", "With so heavy an element, second variation can be a third off a self-consistent result.", "The anisotropy is for 0 K, and includes the dipolar energy. We haven't tested the orbital moments against measurements.", "The remaining notes are on the crystal's structure and ground state.", "r²SCAN can give a metal moments that are too large, or that the real one lacks, and can choose the wrong order.", "r²SCAN's large moments on Mn made several metals' volumes over 5% too large in our tests."], "caution": "The crystal's structure or ground state is in some doubt; see the notes after the results.", "values": {"anisotropy_constant_MJ_per_m3": 5.56, "anisotropy_energy_meV_per_magnetic_atom": 0.65, "easy_axis": "a", "hard_axis": "c", "direction_is_clear_of_the_k_point_error": true, "anisotropy_field_T": 18, "magnetic_hardness_parameter": 3.41, "bound_on_the_energy_product_kJ_per_m3": 120, "spin_magnetisation_T": 0.78, "orbital_moments_μB": {"spins along a": {"Mn1": 0.013, "Mn2": 0.018, "Mn3": 0.017, "Ru": 0.011, "Pt": 0.036}, "spins along b": {"Mn1": 0.02, "Mn2": 0.015, "Mn3": 0.017, "Ru": -0.007, "Pt": 0.02}}}, "structure": {"cell": {"a": 3.815, "c": 7.765}, "sites": [["Mn", "1a", 0, 0, 0], ["Mn", "1b", 0, 0, 0.5], ["Mn", "4i", 0, 0.5, 0.2459], ["Ru", "1c", 0.5, 0.5, 0], ["Pt", "1d", 0.5, 0.5, 0.5]], "relaxed_in": "r²SCAN", "starting_structure": "a calculated one from the Alexandria database"}, "ground_state": {"method": "r²SCAN", "program": "dft", "energy_above_hull_meV_per_atom": null, "magnetic_order": "ferrimagnetic"}, "notes_on_the_results": {"notes": ["In the calculated order, spins are opposed in all of the Mn3–Mn3 pairs at 2.70 Å and in half of the Mn1–Mn3 pairs at 2.70 Å. An element's sites are numbered as they come in the structure. The real crystal's pattern can be another.", "Spin–orbit coupling is added to the collinear state by second variation. In r²SCAN the spin moments within atomic spheres are Mn1 3.63; Mn2 3.77; Mn3 3.70 and −3.79; Ru 0.18; Pt 0.13 μB.", "The easiest direction is a. Spins along b cost 0.65 meV per magnetic atom more, and along c, the hardest, 0.75. The barrier between the first two is K = 5.56 MJ/m³, to within about 0.13 from the k-points and how they are summed. The order has less symmetry than the crystal, and these directions are for one of its domains.", "In meV per magnetic atom, the energy along b less that along a is made of +0.75 from spin–orbit coupling in second variation with smearing, +0.01 from removing the smearing and −0.10 from the dipolar fields between the atoms (without a sample's shape). Half the change in each element's spin–orbit energy is Mn +0.08, Ru +0.12, Pt +0.52. That splits what two elements cause together equally between them, and would add up to the first part if second order were exact.", "Orbital moments are means over a site's atoms, projected on orthogonalised (Löwdin) atomic orbitals, in second variation, and positive where parallel to the atom's spin.", "The dipolar part is summed over the spin density of the run without spin–orbit coupling. It leaves out each atom's field on itself, taking an atom to be all the points that lie nearest to it.", "In its projected form, r²SCAN sees the spin density only along the direction that is being tested, so a tilt of the spins away from that direction has no exchange field.", "The finest k-mesh has 3,920 points. The directions' energies are summed on it by tetrahedra, which have no smearing but converge more slowly with the k-mesh. The density, the spin and orbital moments and the elements' shares have a Gaussian smearing of 0.1 eV. The PAW data and the cutoff, of 627 eV, are the defaults of the DFT code.", "The remaining notes are on the crystal's structure and ground state.", "A non-collinear magnetic order, of which none was calculated, is likely to be lower.", "In its magnetic order, a distortion strains the crystal by up to 1.8%, which is averaged out in the structure that is given.", "The energy above the hull isn't given."]}, "run_times": {"this_property": ["r²SCAN single point (8 atoms, 490 k-points, spin-polarised): 25 s on 8 vCPUs (Intel Xeon).", "NumPy and SciPy, dipolar sum over the spin density: 3 s on 8 vCPUs (Intel Xeon).", "r²SCAN single point with force-theorem magnetic anisotropy, continued from the converged state (8 atoms, 490 k-points, 3,920-point k-mesh for the non-self-consistent bands, spin-polarised): 6.0 min on 8 vCPUs (Intel Xeon).", "Together these used 52 vCPU-minutes."]}}